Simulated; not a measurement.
{"property": "XPS core-level shifts at a defect", "host": "wurtzite AlN", "formula": "AlN", "space_group": "P6_3mc", "defect": "Ti on a site of Al next to Zr on a site of Al", "symbol": "Ti_Al–Zr_Al(-2)", "charge": -2, "series": ["Core-level shifts of Zr in wurtzite AlN", "Core-level shifts of Ti in wurtzite AlN", "Core-level shifts of the host's atoms around a guest on a site of Al next to Zr on a site of Al in wurtzite AlN"], "method": "Every value is calculated by DFT, and not measured, in the plane-wave PAW program VASP 6.6.1. The cell has 160 sites, on a lattice from r²SCAN in our DFT code, with one mean-value k-point, a cutoff of 410 eV and the PAW files Al_GW, N, Ti_sv and Zr_sv. The start is the lowest state of this charge in an earlier search of many sites, shapes and spins, in r²SCAN and HSE06. Its relaxation is in the meta-GGA r²SCAN, as a closed shell. That state's bonds, charges and core levels are used to choose at most three atoms, within 5.5 Å of the defect. On that structure, r²SCAN, the screened hybrid HSE06 and the GGA PBEsol give each one's binding energy as the difference of two total energies (ΔSCF), without and with a whole core hole. Its electron leaves the cell, the valence electrons relax, and the atoms and the other core electrons are held. The hole has no spin, and there is no spin–orbit coupling. Such an energy holds a constant of the PAW file, so only its shift is given, from a reference in the same supercell. Our own code aligns each cell with the perfect one by its far atoms' core levels, and takes out the potential of a charged defect's images, as Kumagai and Oba's point charges (Phys. Rev. B 89, 195205) in the crystal's calculated static permittivity. Bader charges are from critic2, with the smooth valence density summed in the whole density's basins, so they can differ from all-electron ones. The warm-ups start from neutral atoms' density, which in a charged cell draws a harmless warning from VASP's mixer (BRMIX).", "definitions": "A positive shift is to a higher binding energy. It's that between two peaks of one sample, with one Fermi level, in the limit of few defects. A defect that moves the Fermi level also moves all the peaks together, which isn't counted. A charged defect's own potential is counted, with no screening by free carriers or by a nearby defect of the other sign. The initial-state part is from the Kohn–Sham core level in the ground state, and the screening part is the rest, which is negative where the electrons screen the hole better than at the reference. The final state is the one that an SCF with a closed shell reached, and there are no satellites, widths or intensities. Few atoms lie beside a dilute defect, so a shift doesn't show that its peak could be seen. A small v is a vacancy.", "lab_check": "This method missed its lab check, whose mark was a mean miss of 25%. On 36 shifts of a host's atom with one or two known bonds changed, r²SCAN's mean miss was 0.63 eV, or 56% of the measured shifts' mean size (59% in HSE06 and 52% in PBEsol). Of the 34 that were measured at 0.3 eV or more, it gave 33 the right sign and 1 almost no shift, but it gave the smaller shift of Si–H in silicon the wrong sign. All are lines of O, C, Si, Ge or As, so no metal's line was checked, and none was measured at a lone defect in a bulk crystal. They are of the same bond at a surface, at an interface or in a film, where its strain, screening and charge differ. Our shift was too large in 13 of the 14 where our defect was charged (mostly O–H), and too small in 15 of the 22 where it was neutral. On 6 shifts between two forms of a guest, mostly in heavily doped or implanted samples, r²SCAN's mean miss was 2.55 eV (89%), with every sign right. Most of that miss is from two shifts in SiO₂ between forms of opposite charge, which it made about 2.5 times too large.", "known_error": "In our tests in r²SCAN, a cell about twice as large moved 35 shifts at 16 charged defects by a mean 0.02 eV (1.5% of their mean size) and at most 0.08, and 12 shifts at 6 neutral ones by a mean 0.04 eV (6%) and at most 0.15, at a deep defect in silicon. A cutoff of 600 eV with harder PAW files for the light elements moved 20 shifts by a mean 0.01 eV (0.7%). Like atoms' core levels in the perfect cells differ by up to 0.04 eV, and mostly by under 0.01, so a shift of under 0.1 eV means little. Searching 61 defects again, with three times the random moves, found a lower state at 7 of their 183 stable charges (4%).", "lines": [{"line": "Zr 3d", "atom": "Zr1", "which": "the defect's own Zr", "neighbours_in_r²SCAN": "5 N at 2.09 to 2.62 Å and 1 Ti at 2.60 Å", "Bader_charge_in_r²SCAN_e": 1.45, "against": "the line of Zr_Al(+1) in the same crystal", "shift_eV": {"r²SCAN": -4.8, "HSE06": -4.95, "PBEsol": -4.39}, "agreement_between_methods": "The three methods agree on the sign. They span 0.56 eV, or 12% of their mean size.", "parts_in_r²SCAN_eV": {"initial_state": -3.99, "screening": -0.81}, "alignment_and_images_included_in_r²SCAN_eV": -1.19, "reference_sites_in_r²SCAN": [{"neighbours": "5 N at 2.04 to 2.91 Å", "Bader_charge_e": 2.26}]}, {"line": "Ti 2p", "atom": "Ti2", "which": "the defect's own Ti", "neighbours_in_r²SCAN": "4 N at 2.05 to 2.10 Å and 1 Zr at 2.60 Å", "Bader_charge_in_r²SCAN_e": 1.35, "against": "the line of Ti_Al(+1) in the same crystal", "note": "With the hole the lowest empty level lies only 0.04 eV in PBEsol above the highest filled one, at this k-point. So some charge may have fallen towards that hole, or another final state may lie close by, and this shift is less sure.", "shift_eV": {"r²SCAN": -5.31, "HSE06": -5.95, "PBEsol": -4.75}, "agreement_between_methods": "The three methods agree on the sign. They span 1.20 eV, or 22% of their mean size.", "parts_in_r²SCAN_eV": {"initial_state": -4.57, "screening": -0.74}, "alignment_and_images_included_in_r²SCAN_eV": -1.14, "reference_sites_in_r²SCAN": [{"neighbours": "4 N at 1.92 to 1.93 Å", "Bader_charge_e": 2.0}]}, {"line": "N 1s", "atom": "N5", "which": "the N whose bonds the defect changes most, or one of several such, which is on or near a site of its own, 2.1 Å from the nearest part of the defect", "neighbours_in_r²SCAN": "2 Al at 1.78 Å, 1 Zr at 2.09 Å and 1 Ti at 2.10 Å", "Bader_charge_in_r²SCAN_e": -2.13, "against": "the line of N in the perfect crystal", "note": "With the hole the far atoms feel only part of the charge that they do of a hole in the perfect crystal (70% in PBEsol). So some charge may have fallen towards that hole, or another final state may lie close by, and this shift is less sure.", "shift_eV": {"r²SCAN": -2.34, "HSE06": -2.32, "PBEsol": -2.15}, "agreement_between_methods": "The three methods agree on the sign. They span 0.19 eV, or 8% of their mean size.", "parts_in_r²SCAN_eV": {"initial_state": -1.93, "screening": -0.41}, "alignment_and_images_included_in_r²SCAN_eV": -0.69, "reference_sites_in_r²SCAN": [{"neighbours": "4 Al at 1.89 to 1.90 Å", "Bader_charge_e": -2.4}]}], "structure_in_r²SCAN": {"shape": "One Zr lies 0.54 Å from a 4-fold site of Al, with 5 N at 2.09 to 2.62 Å and 1 Ti at 2.60 Å. One Ti lies on a 4-fold site of Al, with 4 N at 2.05 to 2.10 Å and 1 Zr at 2.60 Å. Those two atoms are 2.60 Å apart.", "largest_force_eV_per_Å": 0.02, "triplet_above_the_closed_shell_at_this_structure_and_k_point_eV": 0.6, "nearest_and_most_shifted_atoms": {"columns": "atom, x, y and z (Å from the defect's middle), Bader charge (e), and initial-state shift (eV; Al 2p, N 1s, Ti 2p and Zr 3d) from its own site in the perfect crystal, or for one of the defect's own atoms from its reference", "rows": ["Zr1 0.001 -0.821 1.010 +1.45 -3.99", "Ti2 -0.001 0.821 -1.010 +1.35 -4.57", "N3 1.692 1.827 -1.581 -2.30 -1.19", "N4 -1.693 1.828 -1.582 -2.30 -1.19", "N5 -0.002 1.270 1.044 -2.13 -1.93", "N6 -0.001 -1.197 -1.583 -2.35 -1.05", "N7 1.805 -1.992 0.879 -2.31 -1.49", "N8 -1.806 -1.988 0.878 -2.31 -1.50", "N9 -0.001 -0.919 3.469 -2.33 -1.27", "Al10 1.627 -1.863 -0.977 +2.38 -1.27", "Al11 -1.630 -1.861 -0.977 +2.38 -1.27", "N12 0.000 0.837 -3.970 -2.40 -0.38", "Al13 0.001 -1.001 -3.422 +2.39 -0.73", "Al14 1.581 1.762 -3.436 +2.39 -0.72", "Al15 -1.584 1.762 -3.437 +2.39 -0.72", "Al16 3.087 0.825 -0.917 +2.39 -0.94", "Al17 1.601 1.850 1.574 +2.39 -1.24", "Al18 -1.604 1.852 1.575 +2.39 -1.25"]}, "references": {"Ti_Al(+1)": "One Ti lies on a 4-fold site of Al, with 4 N at 1.92 to 1.93 Å.", "Zr_Al(+1)": "One Zr lies on a 4-fold site of Al, with 5 N at 2.04 to 2.91 Å."}, "primitive_cell_Å": ["3.1071 0.0000 0.0000", "-1.5536 2.6908 0.0000", "0.0000 0.0000 4.9789"], "supercell_matrix": [[-4, 0, 0], [1, -2, 2], [2, 5, 0]], "nearest_image_Å": 12.4}, "run_times": ["r²SCAN relaxation in VASP, with core levels and a triplet's single point, 3 runs (160 atoms): 414 to 813 s each on 16 vCPUs (AMD EPYC).", "r²SCAN relaxation of the perfect cell in VASP, with core levels (160 atoms): 205 s on 16 vCPUs (AMD EPYC).", "r²SCAN single point in VASP, and its Bader charges in critic2, 4 runs (160 atoms): 201 to 259 s each on 16 vCPUs (AMD EPYC).", "r²SCAN single points without a core hole and with each, in VASP, from a semilocal warm-up, 4 runs (160 atoms): 313 to 1,162 s each on 16 vCPUs (AMD EPYC).", "HSE06 single point without a core hole, in VASP, from a semilocal warm-up, 4 runs (160 atoms): 538 to 627 s each on 16 vCPUs (AMD EPYC, Intel Xeon).", "HSE06 single point with a core hole, in VASP, from a semilocal warm-up, 6 runs (160 atoms): 400 to 1,475 s each on 16 vCPUs (AMD EPYC, Intel Xeon).", "PBEsol single points without a core hole and with each, in VASP, from a semilocal warm-up, 4 runs (160 atoms): 100 to 957 s each on 16 vCPUs (AMD EPYC, Intel Xeon).", "PBEsol single point without a core hole, in VASP, from a semilocal warm-up (160 atoms): 59 s on 16 vCPUs (Intel Xeon)."]}